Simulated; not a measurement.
{"formula": "Ba4Y2Fe2O11", "space_group": "Pmc2_1", "property": "refractive index and optical absorption", "method": {"name": "r²SCAN+U by independent particles, moved to HSE06's gap, without excitons, local fields, phonons or spin–orbit coupling", "program": "dft", "known_error": "We have no test on magnets, and in our tests on 54 other crystals with direct gaps over 1.2 eV, it missed the refractive index measured below the gap by 3% on average."}, "notes": ["The onsets share the error of HSE06's gap. In our tests on 44 magnetic insulators of 3d metals, HSE06 missed the measured gap, mostly an edge of absorption, by 0.7 eV on average, and was usually too wide.", "Coordinates of k are in the reciprocal axes of the conventional cell.", "The remaining notes are on the crystal's structure and ground state.", "In our tests on oxides, the gap in r²SCAN with a U missed measured ones by 0.5 eV on average, and was about as often too wide as too narrow.", "r²SCAN+U can choose the wrong magnetic order, or give one to a crystal that really has none."], "caution": "Some of these results are doubtful; see the notes after them.", "structure": {"cell": {"a": 8.117, "b": 12.127, "c": 6.06}, "sites": [["Ba", "4c", 0.2276, 0.1071, 0], ["Ba", "4c", 0.2378, 0.3685, 0.4735], ["Y", "2a", 0, 0.3738, 0.9747], ["Y", "2b", 0.5, 0.1253, 0.502], ["Fe", "2a", 0, 0.1379, 0.485], ["Fe", "2b", 0.5, 0.3408, 0.9761], ["O", "2a", 0, 0.0199, 0.2951], ["O", "2a", 0, 0.2364, 0.729], ["O", "2a", 0, 0.2534, 0.2499], ["O", "2a", 0, 0.4873, 0.698], ["O", "2b", 0.5, 0.0198, 0.7909], ["O", "2b", 0.5, 0.2529, 0.2154], ["O", "2b", 0.5, 0.2912, 0.6982], ["O", "4c", 0.2276, 0.1286, 0.5083], ["O", "4c", 0.2929, 0.3939, 0.9911]], "relaxed_in": "r²SCAN+U (U = 2.5 eV on Fe)", "starting_structure": "a measured one from the Crystallography Open Database"}, "values": {"refractive_index_at_long_wavelengths": 2.13, "electronic_permittivity": 4.52, "refractive_index_at_589_nm": 2.33, "refractive_index_at_589_nm_by_polarisation": {"along a": 2.38, "along b": 2.23, "along c": 2.37}, "birefringence_at_long_wavelengths": 0.108, "birefringence_at_589_nm": 0.15, "abbe_number": null, "onset_of_direct_absorption_at_1_per_μm_eV": 2.23, "onset_above_band_gap_eV": 0.39, "onset_of_direct_absorption_at_10_per_μm_eV": 2.88, "direct_absorption_at_589_nm_per_μm": 0, "efficiency_of_an_ideal_solar_cell_0.5_μm_thick_by_direct_absorption_percent": 14.3}, "ground_state": {"method": "r²SCAN+U", "program": "dft", "energy_above_hull_meV_per_atom": 12, "magnetic_order": "ferrimagnetic"}, "notes_on_the_results": {"notes": ["Every transition is moved up by 1.18 eV, which makes the least direct gap 2.17 eV, as in HSE06. The band gap in HSE06 is 1.84 eV, and without a phonon or the flip of a spin nothing is absorbed between the two.", "The transition across r²SCAN+U's least direct gap, at a point near k = (0, 0.45, 0.34), is forbidden or nearly so: its Kane energy 2|p|²/m is under 0.01 eV. The first transition at that point whose mean Kane energy is 1 eV or more lies 1.26 eV higher.", "Some polarisation reaches 1 per μm at 2.21 eV, and at 2.46 eV all of them do, a spread of 0.25 eV. By axis, it is first reached at 2.46 eV along a, 2.21 eV along b and 2.25 eV along c.", "Up to 9 eV, the mean ε₂, smoothed, has peaks of 2.1 at 3.0 eV, 3.8 at 5.0 eV and 5.1 at 8.3 eV.", "The mean index rises by 0.2170 from 656 to 486 nm, for an Abbe number of 6.2, which doesn't count, since the crystal absorbs at or near those wavelengths.", "Sunlight (AM1.5G) offers 18.5 mA/cm² above the band gap of 1.84 eV, of which a film 500 nm thick on a mirror, with no reflection at its front, absorbs 10.2 by direct transitions. With only the radiative loss of a perfect absorber with that gap, a film's efficiency would be 14.3%. That is as uncertain as the absorption near the edge.", "The shift exceeds the gap that it corrects, so the strength of the absorption near the edge is uncertain. Where that absorption is strong, the index is uncertain too, even at long wavelengths. In a magnet one shift for all transitions is crude, and those within an ion's own shell, which colour many such crystals, are missing."]}, "run_times": {"this_property": ["HSE06 single point with band energies (38 atoms, 18 k-points, bands at 10 k-points, spin-polarised): 3.1 min on 32 vCPUs (AMD EPYC).", "r²SCAN+U single point with independent-particle optics, 2 runs (38 atoms, 72 k-points, spin-polarised): 2.9 min (1 k-point for the optics, 130 empty bands) and 88 min (203 empty bands) on 16 vCPUs (AMD EPYC).", "Together these used 26 vCPU-hours."]}}